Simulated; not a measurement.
{"formula": "Fe2Co", "space_group": "Cmmm", "property": "magnetic ground state among collinear orders", "method": {"name": "r²SCAN", "program": "dft", "known_error": "On metals of V to Ni other than oxides and halides in our tests, it told rightly whether a magnet has a net moment or is an antiferromagnet in 82 of 96, made strong magnets' net moments 14% too large on average, and gave moments to 13 of 22 that have no magnetic order. Its competing phases and elements may have used one too. Put on one zero, their energies agreed within 0.13 meV per atom in nine of ten, but about one magnetic run in fifty ended in another state."}, "notes": ["The moments are spins alone, and a site's is that within a sphere whose radius is about 0.4 of its atom's shortest bond.", "A label such as Fe1 counts that element's sites, in the structure's order.", "Moments that are too large can reverse the polarisation's sign, as they do in iron.", "r²SCAN puts the magnetic metals Cr, Fe and Co too low in energy beside many of their compounds, so one that has been made can seem unstable, most of all where that element is among its competing phases.", "In our tests r²SCAN made most magnetic metals' net moments too large, a few by over half. A weak moment can be several times too large, and even a large one may not be real."], "caution": "Some of these results are doubtful; see the notes after them.", "structure": {"cell": {"a": 4.018, "b": 12.074, "c": 2.824}, "sites": [["Fe", "2a", 0, 0, 0], ["Fe", "2c", 0.5, 0, 0.5], ["Fe", "4i", 0, 0.3323, 0], ["Co", "4j", 0, 0.1669, 0.5]], "relaxed_in": "r²SCAN", "starting_structure": "a calculated one from the Alexandria database"}, "values": {"magnetic_order": "ferromagnetic", "kind_of_order_is_decided_in_this_method": true, "net_moment_μB_per_formula_unit": 7.23, "magnetisation_T": 2.46, "site_moments_μB": {"Fe1": 2.88, "Fe2": 2.67, "Fe3": 2.96, "Co": 1.91}, "spin_polarisation_at_fermi_level_percent": -32, "list_of_orders": [{"order": "parallel spins", "energy_meV_per_magnetic_atom": 0}, {"order": "spins opposed in 1/3 of the Co–Fe3 pairs at 2.45 Å, none of the Fe1–Fe2 pairs at 2.46 Å and none of the Co–Fe1 pairs at 2.46 Å", "energy_meV_per_magnetic_atom": 183}, {"order": "spins opposed in none of the Co–Fe3 pairs at 2.45 Å, all of the Fe1–Fe2 pairs at 2.46 Å and none of the Co–Fe1 pairs at 2.46 Å", "energy_meV_per_magnetic_atom": 274}]}, "measured": ["Measured on Fe2Co (phase not stated): saturation magnetisation 2.43 T (298 K, saturation induction, approximate composition)."], "ground_state": {"method": "r²SCAN", "program": "dft", "energy_above_hull_meV_per_atom": 2}, "notes_on_the_results": {"notes": ["By their coarse meshes of k-points, the list's energies can be several meV off.", "The polarisation is averaged over about 0.1 eV, and is negative since it favours the minority spin.", "This is the lowest state found from 29 collinear starts. The list's distances and energies, per Fe or Co atom, are from rougher runs with fewer k-points, on the structure relaxed from parallel spins. With the two compared states relaxed and with the full k-points, the best other state lies 173 meV per Fe or Co atom higher. The list leaves out further states, from +293 up."]}}